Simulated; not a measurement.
{"formula": "ZnIr2Se4", "space_group": "Fd-3m", "property": "elastic stiffness", "method": {"name": "r²SCAN, from the stresses under strains of about 1% with the atoms relaxed, at 0 K", "program": "dft", "known_error": "In our tests of r²SCAN on semiconductors and insulators without moments, the bulk modulus was typically 6% from the measured one (167 crystals), and the shear modulus 4%, mostly too high (57)."}, "notes": ["The constants are the independent ones, in Voigt's notation.", "The first three moduli are a polycrystal's, as Hill's means of Reuss's and Voigt's bounds, and they give the sound speeds and the Debye temperature. The hydrostatic bulk modulus is a single crystal's, in the limit of zero pressure. The minimum conductivity is Cahill's estimate of what vibrations alone would carry in the same solid fully disordered, at high temperature, and isn't the crystal's.", "An elastically stable crystal can still have unstable vibrations.", "The values leave out spin–orbit coupling."], "structure": {"origin_choice": 2, "cell": {"a": 10.5}, "sites": [["Zn", "8a", 0.125, 0.125, 0.125], ["Ir", "16d", 0.5, 0.5, 0.5], ["Se", "32e", 0.2632, 0.2632, 0.2632]], "relaxed_in": "r²SCAN", "starting_structure": "a calculated one from the Open Quantum Materials Database"}, "values": {"bulk_modulus_GPa": 101, "shear_modulus_GPa": 44.6, "young_modulus_GPa": 117, "poisson_ratio": 0.31, "elastically_stable": true, "elastic_constants_GPa": {"C11": 153, "C12": 74.7, "C44": 48.7}, "density_g_per_cm3": 8.79, "hydrostatic_bulk_modulus_GPa": 101, "bulk_modulus_bounds_GPa": [101, 101], "shear_modulus_bounds_GPa": [44.3, 44.8], "universal_anisotropy_index": 0.06, "bulk_over_shear_modulus": 2.26, "young_moduli_along_x_y_z_GPa": [104, 104, 104], "linear_compressibilities_along_x_y_z_per_TPa": [3.31, 3.31, 3.31], "longitudinal_sound_speed_km_per_s": 4.27, "transverse_sound_speed_km_per_s": 2.25, "mean_sound_speed_km_per_s": 2.52, "debye_temperature_K": 273, "minimum_lattice_thermal_conductivity_W_per_m_K": 0.65}, "ground_state": {"method": "r²SCAN", "program": "dft", "energy_above_hull_meV_per_atom": 25, "magnetic_order": "none"}, "notes_on_the_results": {"notes": ["The remaining notes are on the crystal's structure and ground state.", "At its size, the gap in r²SCAN is typically 20 to 40% too narrow, by our tests, and can be under half the real one."]}, "run_times": {"this_property": ["r²SCAN relaxation in a fixed cell for the elastic constants, 3 runs (14 atoms, 6×6×6 k-mesh): from 7 s (1 step) to 26 s (3 steps) on 16 vCPUs (AMD EPYC), summing to 54 s."]}}